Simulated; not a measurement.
{"formula": "CeZnPO", "space_group": "R-3m", "property": "orbital make-up of the electronic states", "method": {"name": "r²SCAN, with Löwdin's projections of the states", "program": "our DFT code", "known_error": "In our tests on 61 crystals, our DFT code and VASP agreed within 0.05 eV on a centre and 1 point on a share nine times in ten, but another choice of orbitals often changes a share by 10 to 60% of itself, and typically moves a centre by 0.1 eV, or by 0.3 for an early metal's d and 0.7 for a metal's p."}, "notes": ["Our DFT code projects the states on free atoms' orbitals, made orthogonal by Löwdin's method, and our own script averages over energy, so counts and shares are approximate.", "A shell's centre is the mean energy of the middle 80% of its filled states, over all its element's atoms, and its marks are the means around their 10% and 90% points. Its count includes its share of the bonds, so a formally empty shell has one too.", "What a shell has below the lowest energy that is counted, as in the 2s bands of N, O and F, is left out, so its count can be short.", "In our tests against measurement (in arXiv:1505.05245 and arXiv:2007.11150), r²SCAN put the d states of Zn and Cd 1.6 to 3.2 eV too high.", "Energies are from the valence-band top, and states are counted down to −12 eV, or −17 for Zn 3d. A shell may have gaps between its marks, so its centre is a mean and needn't be a level. Weight in a distant band can pull a mark far out, and the centre too.", "The shares of the highest filled and the lowest empty state are means over any states that are degenerate with them. Those within 0.3 eV can differ, since a flatter band nearby can outweigh that state.", "The rest of the states lies in shells that aren't named, such as most elements' outer s, or in no orbital, as between the atoms. Most metals' empty p shells aren't projected on, so their neighbours' counts and shares take in part of that weight.", "The d shell of Ce is wide enough to take in part of the neighbours' states, so its weight in the filled states can be too high.", "These states are calculated without spin–orbit coupling, which would split Ce 4f.", "The remaining notes are on the crystal's structure and ground state.", "r²SCAN leaves the 4f electron of trivalent Ce at the Fermi level, which can make an insulator a metal. A partly filled 4f shell has several states in r²SCAN, and a calculation can end in one that is up to 0.1 eV per atom above the lowest.", "Beside the open 4f shell of trivalent Ce, Eu or Yb, the gap in r²SCAN usually opens at the 4f levels, and was 4 to 8 times too narrow in our tests on five oxides.", "r²SCAN can choose the wrong magnetic order, or give one to a crystal that really has none."], "structure": {"cell": {"a": 3.99, "c": 31.245}, "sites": [["Ce", "6c", 0, 0, 0.1185], ["Zn", "6c", 0, 0, 0.304], ["P", "6c", 0, 0, 0.3849], ["O", "6c", 0, 0, 0.1949]], "relaxed_in": "r²SCAN", "starting_structure": "a calculated one from the Materials Project"}, "values": {"filled_shells": {"Ce 5d": {"electrons_per_atom": 1.4, "centre_eV": -4.88, "lower_mark_eV": -7.5, "upper_mark_eV": -2.4}, "Ce 4f": {"electrons_per_atom": 1.2, "centre_eV": -0.51, "lower_mark_eV": -4.0, "upper_mark_eV": 0.0}, "Zn 3d": {"electrons_per_atom": 10.0, "centre_eV": -8.05, "lower_mark_eV": -8.3, "upper_mark_eV": -7.6}, "P 3p": {"electrons_per_atom": 4.5, "centre_eV": -3.52, "lower_mark_eV": -6.6, "upper_mark_eV": -1.8}, "O 2p": {"electrons_per_atom": 4.7, "centre_eV": -4.79, "lower_mark_eV": -5.5, "upper_mark_eV": -3.8}}, "shares_within_0.3_eV_of_the_valence_band_top_percent": {"Ce 4f": 94, "Ce 5d": 2, "O 2p": 1, "P 3p": 1, "the rest": 2}, "shares_within_0.3_eV_of_the_conduction_band_bottom_percent": {"Ce 4f": 70, "Ce 5d": 20, "P 3p": 2, "O 2p": 2, "the rest": 7}, "shares_of_the_highest_filled_state_percent": {"Ce 4f": 98, "Ce 5d": 1, "P 3p": 1}, "shares_of_the_lowest_empty_state_percent": {"Ce 4f": 40, "Ce 5d": 29, "P 3p": 8, "O 2p": 2, "Zn 3d": 1, "the rest": 20}}, "ground_state": {"method": "r²SCAN", "program": "our DFT code", "energy_above_hull_meV_per_atom": 0, "magnetic_order": "antiferromagnetic"}, "run_times": {"this_property": ["Our DFT code, r²SCAN single point with density of states (16 atoms, 9×9×9 k-mesh, 16×16×16 k-mesh for the density of states, spin-polarised): 97 s on 16 vCPUs (AMD EPYC)."]}}